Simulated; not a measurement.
{"formula": "NbSeCl", "space_group": "R3m", "property": "band gap", "method": {"name": "HSE06, without phonons or spin–orbit coupling, but for the values that name the coupling", "program": "dft", "known_error": "We have no test on such crystals, and in our tests on other compounds of early transition metals HSE06 was usually wider than the measured gap, mostly an edge of absorption, by 0.4 to 1.0 eV."}, "notes": ["HSE06's band edges were sought on its k-mesh, at points where the ground state's bands lie at or near their edges, and where its own levels pointed to a narrower gap. So a place that symmetry doesn't fix is usually taken from those bands, and is only rough.", "Coordinates of k are in the reciprocal axes of the conventional cell."], "structure": {"cell": {"a": 3.338, "c": 19.536}, "sites": [["Nb", "3a", 0, 0, 0], ["Se", "3a", 0, 0, 0.2465], ["Cl", "3a", 0, 0, 0.4177]], "relaxed_in": "r²SCAN+rVV10", "starting_structure": "a calculated one from the Alexandria database"}, "values": {"band_gap_eV": 1.48, "gap_type": "indirect", "valence_top_at": "zone-boundary point k = (0, 0, 1.5)", "conduction_bottom_at": "near k = (0.15, 0.15, 0)", "least_direct_gap_eV": 1.95, "least_direct_gap_at": "zone-boundary point k = (0, 0, 1.5)", "band_gap_with_spin_orbit_eV": 1.45}, "ground_state": {"method": "r²SCAN+rVV10", "program": "dft", "energy_above_hull_meV_per_atom": 21, "band_gap_eV": 1.04, "magnetic_order": "none"}, "notes_on_the_results": {"notes": ["The gap with spin–orbit coupling is HSE06's, less the 0.03 eV that the coupling takes from the gap in r²SCAN on this structure.", "The remaining notes are on the crystal's structure and ground state.", "The crystal's relaxation began in space group Cm with 3 atoms in the primitive cell, and ended within 0.03 Å of the higher symmetry of space group R3m."]}, "run_times": {"this_property": ["HSE06 single point with band energies (3 atoms, 256 k-points, bands at 5 k-points): 21 s on 16 vCPUs (Intel Xeon).", "r²SCAN single point, 2 runs (3 atoms): 7 s (147 k-points) and 11 s (605 k-points) on 4 vCPUs (Intel Xeon).", "r²SCAN single point with band energies, 3 runs (3 atoms, 147 k-points): from 7 s (bands at 43 k-points) to 10 s (bands at 244 k-points) on 4 vCPUs (Intel Xeon), summing to 24 s.", "r²SCAN+SOC single point with band energies (3 atoms, 147 k-points, with a search for the band edges over many further k-points): 25 s on 4 vCPUs (Intel Xeon).", "Together these used 10 vCPU-minutes.", "Of these, the runs added for a study of the band edges with spin–orbit coupling (methods run: r²SCAN, r²SCAN+SOC) used 4.5 vCPU-minutes.", "A calculation may also rest on runs that weren't added for it."]}}